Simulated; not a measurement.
{"formula": "La3InB", "space_group": "Pm-3m", "property": "surface energy and work function", "of": {"face": "(1 1 1)", "termination": "half a plane of B, with La3In at 1.54 Å beneath it as cut"}, "method": {"name": "r²SCAN on a slab", "program": "dft", "known_error": "In our r²SCAN tests, work functions were 0.2 eV too low on average and up to 0.7 (37 faces of 16 crystals), and five elements' mean surface energies within 21% of measurement; compounds' are untested."}, "notes": ["The surface stress is rough: in our test on one face of a metal, it went from 0.8 to 1.9 N/m with the mesh and the thickness.", "The cut leaves half of one plane on each side, and a face that ends in a whole plane can have very different values.", "The cut breaks 12.1 La–In (3.78 Å), 12.1 La–La (3.78 Å) and 6.1 La–B (2.67 Å) bonds per nm², for the two new faces together.", "The slab is bare and stoichiometric. A learned potential (PET-OMat) chose its cut and starting positions, from which r²SCAN relaxed it, with its middle held. A reconstruction may have been missed, and no other thickness was tried."], "structure": {"cell": {"a": 5.348}, "sites": [["La", "3c", 0, 0.5, 0.5], ["In", "1a", 0, 0, 0], ["B", "1b", 0.5, 0.5, 0.5]], "relaxed_in": "r²SCAN", "starting_structure": "a calculated one from the Materials Project", "slab": {"atoms": 50, "thickness_A": 15.4, "surface_cell": {"a": 7.56, "b": 13.1, "gamma": 90.0}}}, "values": {"surface_energy_J_per_m2": 0.95, "work_function_eV": 3.32, "tensile_surface_stress_averaged_over_directions_N_per_m": 0.5, "outer_atoms_move_out_from_slab_middle_A": {"B": -0.29}}, "ground_state": {"method": "r²SCAN", "program": "dft", "energy_above_hull_meV_per_atom": 196, "magnetic_order": "none"}, "notes_on_the_results": {"notes": ["Another cut of this face gives 0.96 J/m², as the mean of its two sides."]}, "run_times": {"this_property": ["The learned potential PET-OMat, first guess at the structure, which DFT may not use (5 atoms): 10 s on 4 vCPUs (AMD EPYC).", "The learned potential PET-OMat, screening and relaxations of candidate slabs, 3 runs (at most 112 atoms): from 43 s (1 face) to 3.1 min (7 faces) on 16 vCPUs (AMD EPYC), summing to 5.0 min.", "r²SCAN relaxation in a fixed cell, 4 runs (cell with vacuum): from 23 s (15 atoms, 49 k-points, 5 steps) to 1.7 min (50 atoms, 15 k-points, 8 steps) on 16 vCPUs (AMD EPYC), summing to 3.4 min.", "r²SCAN single point, 5 runs: from 18 s (15 atoms, 121 k-points, cell with vacuum) to 2.1 min (50 atoms, 40 k-points, cell with vacuum) on 16 vCPUs (AMD EPYC), summing to 4.7 min.", "r²SCAN single point, 3 runs (5 atoms): from 23 s (1,573 k-points) to 47 s (1,584 k-points) on 4 vCPUs (AMD EPYC), summing to 1.9 min.", "Together these used 3.7 vCPU-hours.", "These runs were for 4 cuts of its faces together."]}}